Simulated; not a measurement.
{"formula": "ZnGa5", "space_group": "P4/mmm", "property": "optical response and colour of a metal", "method": {"name": "r²SCAN", "program": "dft", "known_error": "In our tests on 21 metals, its reflectance near 633 nm missed the measured one by 4 percentage points in the median, but by 19 to 28 in copper, TiN and AuAl₂, and in an earlier test by 38 in VN."}, "notes": ["The spectrum is that of independent particles, without local fields or spin–orbit coupling. The free electrons' damping isn't calculated, but taken as 0.1 eV. The transitions between bands are smeared by 0.1 eV, and their lifetimes, which would smooth peaks and dips, are left out.", "A reflectance is a flat surface's at normal incidence, and the colour is that of its mirror reflection in daylight. They and ε are means over polarisations. The film is free-standing and has that mean ε, and the sunlight is AM1.5G. The sphere is far smaller than the wavelength, and a value for a range is a mean over photon energy.", "The lowest plasmon is taken as the first energy at which ε₁ rises through zero with an ε₂ under 2, or under 5 if that zero is sharp. The strongest peak of energy loss can lie far higher. Over 8 eV ε₁ often grazes zero, so the plasmon can be many eV wide, and another zero could have counted. Its energy hasn't been tested against measurement."], "values": {"unscreened_plasma_energy_of_free_electrons_eV": 11.12, "least_unscreened_plasma_energy_over_polarisations_eV": 10.37, "polarisation_of_plasmon_and_onset": "none, as they are those of the mean ε", "lowest_plasmon_eV": 13.65, "interband_onset_eV": null, "reflectance_percent": {"450 nm": 93, "550 nm": 93, "633 nm": 93, "650 nm": 93}, "permittivity_at_633_nm": {"ε1": -62, "ε2": 18}, "interband_ε2": {"0.5 eV": 160, "0.75 eV": 98, "1 eV": 86, "1.25 eV": 72, "1.5 eV": 46, "2 eV": 15, "3 eV": 4.3, "5 eV": 0.9}, "plasmonic_quality_−ε1/ε2_at_633_nm": 3.4, "colour_CIELAB": {"L*": 97, "a*": 0, "b*": 0, "C*": 0}, "sunlight_absorbed_by_an_opaque_piece_percent": 7, "daylight_through_a_10_nm_film_percent": 8, "width_of_hyperbolic_range_eV": 0.0, "absorption_of_a_small_sphere_in_water_um2_per_um3": {"400 to 700 nm": 1.8, "700 to 1350 nm": 0.61}, "mean_interband_ε2_from_800_to_2500_nm": 85}, "structure": {"cell": {"a": 2.891, "c": 12.329}, "sites": [["Zn", "1a", 0, 0, 0], ["Ga", "1d", 0.5, 0.5, 0.5], ["Ga", "2g", 0, 0, 0.3287], ["Ga", "2h", 0.5, 0.5, 0.1558]], "relaxed_in": "r²SCAN", "starting_structure": "a guess, made by putting other elements into a known structure and scaling its cell"}, "ground_state": {"method": "r²SCAN", "program": "dft", "energy_above_hull_meV_per_atom": 128, "magnetic_order": "none"}, "notes_on_the_results": {"notes": ["The free electrons' plasma energy is 11.12 eV (11.5 across c and 10.4 along c). With the transitions between bands, the lowest plasmon lies at 13.65 eV, where the mean ε₁ rises through zero and ε₂, with the free electrons' part, is 0.16.", "The mean ε₂ of the transitions between bands is already over 1 at 0.3 eV, the lowest energy that is looked at, so no onset is given. A clear window, in which it stays under 1 just above the plasmon, is looked for only where the plasmon lies under 5 eV.", "The absorption of a small sphere of it in water has no strong, clear peak between 0.5 and 5 eV, but rises to 19 μm² per μm³ by 5 eV. The sphere's plasmon needs ε₁ near −3.5 and a small ε₂."]}, "run_times": {"this_property": ["r²SCAN single point with independent-particle optics (6 atoms, 576 k-points, 288-point k-mesh for the optics, 73 bands, k·p interpolation between the k-points): 74 s on 4 vCPUs (AMD EPYC)."]}}